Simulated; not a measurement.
{"formula": "Li2UMo2O10", "space_group": "P-1", "property": "Seebeck coefficient against doping and temperature", "of": {"carriers": "holes"}, "method": {"name": "Boltzmann equation at a constant relaxation time, on r²SCAN's bands with spin–orbit coupling", "program": "The DFT code and BoltzTraP2 26.3.1", "known_error": "In our only tests with gaps over 1 eV in r²SCAN, on three oxides and TiCoSb, whose gaps reach 2.2 eV, it fell short of all 14 measured coefficients, typically by a third."}, "notes": ["BoltzTraP2 interpolated the bands from 98 k-points that symmetry leaves distinct, and misses further points near the edges by about 1 meV.", "Each mass is that of one parabolic band with as many holes and the same conductivity or Seebeck coefficient.", "The values without an axis are for grains of all orientations side by side. In so low a symmetry the axes are the conductivity's principal ones, which are found anew at each doping and temperature.", "While one sign of carrier conducts, the coefficient depends on how the relaxation time changes with energy, and not on its length. The second set of values has scattering in proportion to the density of states, which in doped crystals missed measurements by more, nearly always falling short, and sometimes had the wrong sign.", "The highest power factor is sought among the dopings of 10¹⁷ to 10²¹ per cm³ that give the coefficient the carriers' own sign, and leave the Fermi level within 0.5 eV of the gap.", "Doping only moves the Fermi level in the static crystal's bands, which is crude at 10²¹ per cm³. Phonon drag and polarons are left out, and whether the crystal can be so doped or so heated isn't calculated.", "The remaining notes are on the crystal's structure and ground state.", "Where empty 5f levels set the gap, that in r²SCAN can be far narrower than a hybrid functional's, and we haven't tested it against measurement.", "With spin–orbit coupling a gap in r²SCAN is usually too narrow, so it needn't be nearer the real one than the gap without."], "caution": "Some of these results are doubtful; see the notes after them.", "values": {"net_doping_per_cm3": [1e+18, 1e+19, 1e+20, 1e+21], "seebeck_coefficient_microvolt_per_K": {"300 K": [779, 581, 382, 177], "600 K": [786, 588, 388, 182], "900 K": [791, 593, 394, 188]}, "seebeck_coefficient_with_scattering_by_density_of_states_microvolt_per_K": {"300 K": [775, 577, 378, 178], "600 K": [790, 592, 393, 188], "900 K": [796, 598, 399, 194]}, "seebeck_coefficient_by_axis_microvolt_per_K": {"best conducting": {"300 K": [786, 587, 388, 184], "600 K": [791, 592, 393, 186], "900 K": [793, 594, 395, 189]}, "second": {"300 K": [776, 578, 379, 173], "600 K": [784, 585, 386, 179], "900 K": [790, 592, 393, 187]}, "third": {"300 K": [773, 574, 375, 170], "600 K": [781, 582, 383, 176], "900 K": [789, 591, 392, 186]}}, "conductivity_over_relaxation_time_1e18_per_ohm_m_s": {"300 K": [0.0013, 0.013, 0.13, 1.2], "600 K": [0.00078, 0.0078, 0.078, 0.71], "900 K": [0.00056, 0.0056, 0.055, 0.5]}, "conductivity_over_relaxation_time_by_axis_1e18_per_ohm_m_s": {"best conducting": {"300 K": [0.0016, 0.016, 0.16, 1.5], "600 K": [0.001, 0.01, 0.1, 0.94], "900 K": [0.00074, 0.0074, 0.073, 0.67]}, "second": {"300 K": [0.0013, 0.013, 0.12, 1.1], "600 K": [0.00075, 0.0075, 0.074, 0.67], "900 K": [0.00053, 0.0053, 0.052, 0.47]}, "third": {"300 K": [0.001, 0.01, 0.099, 0.9], "600 K": [0.00058, 0.0058, 0.057, 0.52], "900 K": [0.0004, 0.004, 0.04, 0.36]}}, "fermi_level_below_the_valence_band_top_eV": {"300 K": [-0.19, -0.14, -0.08, -0.01], "600 K": [-0.42, -0.3, -0.18, -0.06], "900 K": [-0.66, -0.48, -0.3, -0.11]}, "conductivity_mass_in_electron_masses": {"300 K": [22, 22, 22, 24], "600 K": [36, 36, 36, 40], "900 K": [51, 51, 51, 56]}, "seebeck_mass_in_electron_masses": {"300 K": [9.2, 9.1, 9.0, 7.8], "600 K": [4.8, 4.8, 4.8, 4.1], "900 K": [3.3, 3.3, 3.3, 2.9]}, "highest_power_factor_over_relaxation_time_1e10_W_per_m_K2_s": {"300 K": 3.7, "600 K": 2.4, "900 K": 1.8}, "doping_at_that_power_factor_per_cm3": {"300 K": 8e+20, "600 K": 8e+20, "900 K": 8e+20}, "seebeck_coefficient_at_that_power_factor_microvolt_per_K": {"300 K": 202, "600 K": 203, "900 K": 206}, "gap_of_these_bands_eV": 2.51}, "structure": {"cell": {"a": 5.391, "b": 5.814, "c": 8.241, "alpha": 108.1, "beta": 100.44, "gamma": 104.6}, "sites": [["Li", "2i", 0.4768, 0.2148, 0.4263], ["U", "1a", 0, 0, 0], ["Mo", "2i", 0.0813, 0.3459, 0.6949], ["O", "2i", 0.0235, 0.6256, 0.8243], ["O", "2i", 0.2085, 0.2072, 0.8439], ["O", "2i", 0.2215, 0.8724, 0.4555], ["O", "2i", 0.3043, 0.4316, 0.5777], ["O", "2i", 0.31, 0.061, 0.1593]], "relaxed_in": "r²SCAN", "starting_structure": "a measured one from the Crystallography Open Database"}, "ground_state": {"method": "r²SCAN", "program": "dft", "energy_above_hull_meV_per_atom": 0, "magnetic_order": "none"}, "notes_on_the_results": {"notes": ["The holes are so heavy that they may hop rather than move in bands, which the calculation assumes.", "The bands have a gap of 2.51 eV, against a gap of 2.81 eV without spin–orbit coupling. r²SCAN puts empty f bands too low and filled ones too high, so these results would be unreliable if the narrow f bands of U lay near a band edge, which this calculation doesn't tell.", "Within 0.3 eV of their top, the valence bands have maxima at the zone-boundary point k = (0.5, −0.5, 0.5) (one valley). Here k is in the reciprocal axes of the conventional cell. Valleys with a barrier of under 15 meV between them count as one."]}, "run_times": {"this_property": ["r²SCAN+SOC single point with band energies, 2 runs (15 atoms, 60 k-points): 21 s (bands at 40 k-points) and 32 s (bands at 98 k-points) on 16 vCPUs (AMD EPYC).", "BoltzTraP2, band interpolation and Boltzmann transport (15 atoms, 13 bands, 98 irreducible k-points): 4 s on 4 vCPUs (AMD EPYC).", "BoltzTraP2, band interpolation and search for valleys (15 atoms, 13 bands, 98 irreducible k-points): 2 s on 4 vCPUs (AMD EPYC).", "Together these used 15 vCPU-minutes."]}}